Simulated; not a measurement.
{"formula": "Fe5NiSi2", "space_group": "P-4m2", "property": "magnetic moments under pressure", "method": {"name": "r²SCAN, from cells of slightly less and more volume with the shape and atoms relaxed, at 0 K", "program": "dft", "known_error": "In our tests of r²SCAN on three strongly magnetic metals, the net moment's fall with pressure was within 12% of the measured one in two of them, but three times too small in YFe₂, and in 29 crystals whose d ln m/d ln V was 1 or more, another meta-GGA found no magnetic order in half, and typically differed by a factor of two in the rest."}, "notes": ["The remaining notes are on the crystal's structure and ground state.", "r²SCAN can give a metal moments that are too large, or that the real one lacks, and can choose the wrong order."], "values": {"log_moment_slope_with_log_volume": 1.06, "hydrostatic_bulk_modulus_GPa": 190}, "structure": {"cell": {"a": 3.98, "c": 5.596}, "sites": [["Fe", "1a", 0, 0, 0], ["Fe", "1b", 0.5, 0.5, 0], ["Fe", "1c", 0.5, 0.5, 0.5], ["Fe", "2g", 0, 0.5, 0.244], ["Ni", "1d", 0, 0, 0.5], ["Si", "2g", 0, 0.5, 0.7456]], "relaxed_in": "r²SCAN", "starting_structure": "a guess, made by putting other elements into another crystal's structure, and relaxing or resizing it with learned potentials"}, "ground_state": {"method": "r²SCAN", "program": "dft", "energy_above_hull_meV_per_atom": 0, "magnetic_order": "ferromagnetic"}, "notes_on_the_results": {"notes": ["With 2% less and more volume (steps of 0.02 in ln V), and the shape and atoms relaxed, in the same magnetic order, the pressure changes by +3.98 and −3.60 GPa, which is a bulk modulus of 190 GPa. Each 1% of volume changes a by 0.36% and c by 0.28%.", "The integral of the spin density's size, which is 1.65 μB per atom, changes by −2.14% when squeezed and by +2.08% when stretched, so d ln m/d ln V is 1.06. The net moment changes by −0.251 and +0.248 μB per formula unit."]}, "run_times": {"this_property": ["r²SCAN relaxation in a fixed cell, 7 runs (8 atoms, 972 k-points, spin-polarised): from 17 s (2 steps) to 31 s (4 steps) on 16 vCPUs (AMD EPYC), summing to 2.8 min."]}}